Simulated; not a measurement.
{"material": "amorphous SiO₂/largely crystalline HfO₂ with an oxide layer of 75% In and 25% V", "family": "dipole layers between amorphous silica and largely crystalline hafnia", "design": {"dopant": "In", "codopant": "V", "share": 25}, "added_cations_1e14_per_cm2": {"In": 5.44, "V": 1.81}, "method": "Learned potentials made this structure. NEP89 quenched the two films, and PET-MAD relaxed them, and then, with every mass set to 25 u, melted the middle of the stack at 5000 K, held it at 3200 K for 4.5 ps, cooled it to 1400 K in 9 ps and then to 100 K, and relaxed it. r²SCAN at 500 eV (PAW, Γ point, dipole correction) then relaxed it for up to 12 steps, towards 0.12 eV/Å. Atoms tagged 0 stayed where the potentials put them, and those tagged 2 moved as one body. The undoped stacks' and crystalline oxides' values were calculated beforehand in the DFT code, with the same PAW files. A threshold shift is the vacuum step of a blank, which is the same stack with a layer of HfO₂, less this stack's.", "check_against_measurements": "This method missed its check: for six elements, differences between mean shifts were 0.32 V off, where 0.25 was allowed and predicting no change gives 0.44. That supports a large change's direction, and not its size. The other quantities are unchecked. No measured shift was compared for In. No measured shift was compared for V.", "limits": "There is no silicon channel, gate metal or fixed charge, and the layer was put at the interface by hand. The potentials have no explicit long-range electrostatics. PET-MAD's energies favour large dipoles more than r²SCAN's do, so it probably exaggerates differences between layers. The slab's free faces can set its gap. The melt's height is fixed by an assumed volume for each oxide, which the added thickness mostly repeats.", "note": "This is one small glass. Its step scatters from glass to glass by 0.6 to 1.2 V, depending on the layer, so only the mean of many is a prediction. A state's shares are as the DFT code divides it among the atoms, and another division would give other shares.", "zero_of_the_shifts": "The blank only adds HfO₂ to HfO₂, which should shift nothing, yet its vacuum step lies 0.26 ± 0.05 V from that of the stack with no layer, for an unknown cause. So the zero of these shifts is unsure by about that much, and those from the blank were mostly more negative than the measured ones. This layer's mean shift is negative from the blank and positive from the stack with no layer, so the calculation doesn't show which way it moves a threshold.", "threshold_shift_of_all_cells_V": {"mean": -0.093, "standard_error": 0.066, "cells": 123, "mean_from_the_stack_with_no_layer": 0.174}, "r2SCAN": {"vacuum_step_hafnia_less_silica_eV": -2.228, "slab_gap_eV": 2.428, "highest_filled_state_shares": {"O": 0.96, "Si": 0.04, "Hf": 0.0, "In": 0.0, "V": 0.0}, "lowest_empty_state_shares": {"O": 0.43, "Si": 0.01, "Hf": 0.03, "In": 0.27, "V": 0.26}, "threshold_shift_V": 0.814, "largest_force_left_eV_per_angstrom": 0.179, "dopants": {"In": {"effective_coordination_number": 4.57, "oxygen_bond_angstrom": 2.112, "share_of_its_oxygens_on_Si": 0.24, "share_of_its_oxygens_on_Hf": 0.71}, "V": {"effective_coordination_number": 3.36, "oxygen_bond_angstrom": 1.7, "share_of_its_oxygens_on_Si": 0.12, "share_of_its_oxygens_on_Hf": 0.62}}, "Si_O_Si_bridges": 46, "oxygens_on_one_Si": 5, "O_O_bonds": 0}, "structure_from_the_learned_potentials": {"cell_angstrom": [10.5, 10.5, 29.0], "elements": "O O O O O Si Si O Si Si Si O Si Si O O O Si O Si Si O O Si Si Si O O O O O Si O O O O O O O O Si O O O Si O O O O O O O O Si O O O Si Si O Si Si Si O Si O Si O O O O O Hf O O O Hf O Hf O O O O O O O Hf O O O Hf Hf O O O O Hf O O O O O O Hf Hf O Hf O Hf O O Hf O O Hf Hf O O Hf O Hf O Hf O Hf O Hf O O Hf O Hf O O Hf O O O O O O O Hf Hf In O O O O In O In O O V In O O O O V In O In O O", "tags": "1010110000001111001011010011000100110011101000010101110010110100101101102112222212121122122122212121111111122221112221122112111222121212212112111111111111111111111111", "positions_angstrom": [[9.396, 7.135, 10.414], [6.463, 9.793, 5.159], [7.371, 5.207, 12.0], [7.145, 3.904, 5.54], [2.709, 5.364, 12.733], [9.276, 0.752, 8.903], [5.062, 9.721, 5.997], [4.737, 3.018, 6.083], [2.286, 0.317, 6.076], [1.471, 7.931, 7.345], [6.609, 5.971, 8.432], [3.157, 4.156, 7.813], [3.126, 6.171, 11.361], [8.306, 5.911, 10.767], [1.046, 8.096, 8.968], [9.897, 0.153, 14.168], [5.326, 6.929, 8.057], [5.747, 4.28, 6.274], [2.709, 7.688, 11.654], [3.699, 2.698, 7.272], [10.382, 8.426, 10.086], [5.362, 3.579, 10.825], [3.79, 0.089, 5.44], [3.735, 5.183, 14.001], [8.681, 3.822, 6.107], [6.807, 9.943, 8.426], [9.672, 9.831, 9.612], [4.736, 6.052, 11.224], [4.597, 8.189, 5.887], [6.177, 4.528, 7.825], [0.676, 4.201, 8.451], [4.315, 2.5, 10.101], [8.748, 3.639, 7.727], [8.982, 10.395, 5.22], [7.506, 8.074, 12.064], [6.943, 6.17, 9.937], [1.889, 9.407, 6.788], [8.011, 6.479, 7.711], [9.783, 2.129, 9.624], [7.642, 0.796, 8.809], [2.184, 4.292, 9.12], [4.516, 2.015, 8.491], [6.787, 9.359, 19.997], [9.978, 0.842, 7.436], [9.97, 1.032, 5.82], [5.452, 10.163, 7.536], [8.366, 7.775, 5.397], [2.774, 3.106, 10.104], [2.732, 6.909, 7.093], [0.433, 8.838, 11.592], [0.962, 0.732, 5.212], [1.495, 8.488, 14.026], [4.357, 1.2, 11.064], [1.821, 8.77, 12.458], [9.45, 2.54, 5.46], [2.49, 1.681, 6.95], [7.347, 0.121, 11.869], [7.912, 9.303, 5.738], [6.628, 9.252, 11.36], [6.514, 9.092, 9.741], [9.066, 6.73, 6.451], [5.75, 4.884, 11.804], [4.341, 6.862, 6.748], [4.889, 5.607, 5.843], [4.194, 0.097, 12.224], [9.337, 5.275, 5.77], [9.718, 3.653, 9.028], [5.073, 9.282, 11.907], [0.046, 7.358, 6.782], [2.358, 5.633, 10.027], [9.143, 4.626, 10.184], [7.828, 9.237, 7.371], [9.606, 9.352, 22.301], [1.233, 4.011, 18.148], [4.108, 2.357, 20.14], [0.218, 0.602, 22.022], [6.937, 7.601, 23.392], [5.786, 2.352, 23.832], [4.346, 2.35, 22.312], [2.978, 9.343, 23.774], [0.285, 2.261, 16.207], [0.533, 5.852, 23.837], [9.071, 4.458, 17.926], [5.786, 5.855, 23.832], [6.962, 8.143, 17.802], [9.283, 2.45, 20.059], [6.938, 4.102, 23.397], [2.976, 5.846, 23.785], [1.604, 9.278, 20.001], [0.219, 4.1, 22.025], [9.603, 2.352, 22.304], [2.855, 7.572, 19.677], [2.94, 0.6, 21.826], [5.466, 4.1, 22.016], [2.977, 2.342, 23.79], [4.851, 9.486, 16.157], [9.604, 5.852, 22.3], [1.596, 5.866, 19.828], [0.534, 2.349, 23.841], [7.352, 8.7, 14.877], [6.779, 2.384, 19.905], [4.121, 9.286, 20.125], [4.335, 7.524, 18.18], [5.404, 9.422, 18.439], [0.182, 5.851, 18.399], [6.564, 0.615, 18.138], [0.19, 9.333, 18.568], [5.467, 7.598, 22.006], [4.349, 5.848, 22.311], [2.943, 7.588, 21.826], [8.225, 2.356, 23.769], [7.955, 7.677, 19.704], [4.069, 0.566, 18.283], [4.086, 5.813, 20.151], [1.686, 7.597, 23.411], [1.684, 4.097, 23.417], [8.194, 4.102, 21.812], [1.6, 2.254, 19.925], [5.265, 5.676, 18.369], [8.193, 0.606, 21.812], [6.934, 0.602, 23.395], [6.814, 5.947, 19.652], [2.683, 0.552, 19.709], [8.225, 9.352, 23.762], [2.67, 4.012, 19.736], [1.376, 0.397, 17.969], [7.926, 0.625, 19.682], [2.941, 4.09, 21.833], [0.535, 9.35, 23.839], [4.35, 9.348, 22.303], [9.339, 9.32, 20.174], [1.686, 0.598, 23.413], [0.774, 5.826, 16.303], [0.222, 7.602, 22.017], [7.969, 4.108, 19.675], [5.786, 9.352, 23.825], [8.226, 5.856, 23.764], [9.468, 7.57, 18.28], [8.196, 7.6, 21.81], [2.586, 0.522, 15.355], [9.359, 5.792, 20.138], [5.464, 0.602, 22.01], [5.325, 2.269, 18.424], [0.612, 0.359, 15.623], [1.479, 3.909, 16.022], [1.597, 7.681, 17.966], [6.596, 3.987, 18.013], [6.04, 5.867, 16.452], [3.147, 4.053, 14.972], [8.483, 9.586, 13.228], [4.019, 4.054, 18.19], [0.084, 2.189, 18.389], [4.709, 0.63, 13.715], [9.318, 0.439, 18.206], [4.305, 0.534, 15.412], [8.58, 8.14, 16.395], [2.634, 10.18, 12.37], [4.925, 1.836, 16.213], [0.013, 9.065, 16.397], [5.188, 4.763, 13.372], [7.714, 4.819, 16.522], [5.635, 7.627, 15.405], [7.75, 3.67, 15.455], [1.818, 7.492, 15.768], [8.582, 6.128, 15.862], [3.784, 6.662, 14.852]]}, "structure_after_r2SCAN": {"cell_angstrom": [10.5, 10.5, 29.0], "elements": "O O O O O Si Si O Si Si Si O Si Si O O O Si O Si Si O O Si Si Si O O O O O Si O O O O O O O O Si O O O Si O O O O O O O O Si O O O Si Si O Si Si Si O Si O Si O O O O O Hf O O O Hf O Hf O O O O O O O Hf O O O Hf Hf O O O O Hf O O O O O O Hf Hf O Hf O Hf O O Hf O O Hf Hf O O Hf O Hf O Hf O Hf O Hf O O Hf O Hf O O Hf O O O O O O O Hf Hf In O O O O In O In O O V In O O O O V In O In O O", "tags": "1010110000001111001011010011000100110011101000010101110010110100101101102112222212121122122122212121111111122221112221122112111222121212212112111111111111111111111111", "positions_angstrom": [[9.415, 7.182, 10.292], [6.463, 9.793, 5.159], [7.399, 5.072, 11.982], [7.145, 3.904, 5.54], [2.743, 4.977, 12.657], [9.297, 0.786, 8.917], [5.062, 9.721, 5.997], [4.737, 3.018, 6.083], [2.286, 0.317, 6.076], [1.471, 7.931, 7.345], [6.609, 5.971, 8.432], [3.157, 4.156, 7.813], [3.163, 5.93, 11.383], [8.242, 6.05, 10.819], [1.109, 8.12, 8.964], [10.015, -0.425, 14.037], [5.326, 6.929, 8.057], [5.747, 4.28, 6.274], [2.726, 7.416, 11.763], [3.699, 2.698, 7.272], [10.42, 8.437, 10.042], [5.403, 3.421, 10.759], [3.79, 0.089, 5.44], [3.799, 4.672, 13.876], [8.681, 3.822, 6.107], [6.807, 9.943, 8.426], [9.767, 9.894, 9.655], [4.771, 5.867, 11.293], [4.597, 8.189, 5.887], [6.177, 4.528, 7.825], [0.676, 4.201, 8.451], [4.311, 2.39, 10.081], [8.748, 3.639, 7.727], [8.982, 10.395, 5.22], [7.552, 7.608, 11.781], [6.88, 6.103, 9.944], [1.889, 9.407, 6.788], [8.011, 6.479, 7.711], [9.759, 2.182, 9.634], [7.649, 0.765, 8.88], [2.178, 4.215, 9.111], [4.516, 2.015, 8.491], [6.969, 8.558, 19.625], [9.978, 0.842, 7.436], [9.97, 1.032, 5.82], [5.452, 10.163, 7.536], [8.366, 7.775, 5.397], [2.772, 3.014, 10.095], [2.732, 6.909, 7.093], [0.48, 8.693, 11.6], [0.962, 0.732, 5.212], [1.735, 8.368, 14.029], [4.407, 1.026, 10.97], [1.894, 8.608, 12.404], [9.45, 2.54, 5.46], [2.49, 1.681, 6.95], [7.373, -0.345, 11.892], [7.912, 9.303, 5.738], [6.64, 8.882, 11.222], [6.574, 8.931, 9.622], [9.066, 6.73, 6.451], [5.828, 4.678, 11.75], [4.341, 6.862, 6.748], [4.889, 5.607, 5.843], [4.288, -0.166, 12.041], [9.337, 5.275, 5.77], [9.687, 3.724, 9.049], [5.065, 8.964, 11.668], [0.046, 7.358, 6.782], [2.388, 5.54, 10.022], [9.129, 4.743, 10.168], [7.828, 9.237, 7.371], [9.805, 8.55, 21.928], [1.42, 3.267, 17.777], [4.291, 1.555, 19.791], [0.418, -0.2, 21.649], [7.136, 6.799, 23.019], [5.985, 1.55, 23.458], [4.546, 1.548, 21.939], [3.177, 8.541, 23.401], [0.464, 1.482, 15.878], [0.733, 5.05, 23.464], [9.25, 3.693, 17.537], [5.986, 5.053, 23.458], [7.106, 7.358, 17.388], [9.493, 1.671, 19.686], [7.137, 3.3, 23.024], [3.176, 5.044, 23.412], [1.792, 8.497, 19.659], [0.418, 3.298, 21.652], [9.802, 1.55, 21.931], [3.049, 6.78, 19.322], [3.14, -0.202, 21.453], [5.665, 3.298, 21.642], [3.177, 1.54, 23.417], [5.044, 8.856, 15.826], [9.804, 5.05, 21.927], [1.796, 5.069, 19.501], [0.733, 1.547, 23.468], [7.539, 7.942, 14.57], [6.997, 1.607, 19.564], [4.312, 8.509, 19.747], [4.508, 6.748, 17.802], [5.585, 8.666, 18.064], [0.372, 5.068, 18.065], [6.763, -0.164, 17.807], [0.36, 8.526, 18.24], [5.667, 6.796, 21.633], [4.548, 5.046, 21.938], [3.143, 6.786, 21.453], [8.424, 1.554, 23.396], [8.113, 6.894, 19.346], [4.255, -0.189, 17.897], [4.288, 5.036, 19.786], [1.885, 6.795, 23.038], [1.884, 3.295, 23.044], [8.393, 3.3, 21.439], [1.793, 1.453, 19.508], [5.454, 4.89, 18.007], [8.393, -0.196, 21.439], [7.134, -0.2, 23.022], [7.006, 5.167, 19.295], [2.878, -0.241, 19.332], [8.424, 8.55, 23.389], [2.855, 3.228, 19.365], [1.565, -0.457, 17.567], [8.121, -0.161, 19.321], [3.141, 3.288, 21.46], [0.734, 8.548, 23.465], [4.55, 8.546, 21.93], [9.518, 8.508, 19.82], [1.886, -0.204, 23.04], [0.861, 5.136, 15.926], [0.421, 6.8, 21.644], [8.176, 3.328, 19.305], [5.985, 8.55, 23.452], [8.425, 5.054, 23.391], [9.611, 6.764, 17.927], [8.395, 6.798, 21.437], [2.868, 0.166, 15.187], [9.565, 4.982, 19.776], [5.663, -0.2, 21.637], [5.534, 1.508, 18.097], [0.904, -0.452, 15.341], [1.506, 3.192, 15.612], [1.744, 6.866, 17.68], [6.79, 3.218, 17.671], [6.203, 5.081, 16.094], [3.269, 3.449, 14.748], [8.575, 9.096, 13.106], [4.218, 3.274, 17.86], [0.272, 1.413, 18.002], [4.914, 0.218, 13.521], [9.523, -0.354, 17.877], [4.548, -0.006, 15.204], [8.793, 7.266, 16.015], [2.71, 9.994, 12.226], [5.284, 1.261, 15.979], [0.186, 8.242, 16.086], [5.28, 4.387, 13.29], [7.864, 4.009, 16.135], [5.8, 6.948, 15.229], [7.892, 2.823, 15.112], [1.927, 6.835, 15.495], [8.727, 5.286, 15.409], [3.842, 6.116, 14.768]]}, "run_times": ["melt and quench of 2 cells with the learned potential PET-MAD, 64 runs (166 atoms): 2,128 to 5,548 s each on 4 vCPUs (AMD EPYC, Intel Xeon).", "r²SCAN relaxation, 127 runs (166 atoms): 118 to 1,987 s each on 16 vCPUs (AMD EPYC, Intel Xeon).", "HSE06 single point, 4 runs (166 atoms): 522 to 996 s each on 16 vCPUs (AMD EPYC, Intel Xeon)."]}